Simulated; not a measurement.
{"material": "amorphous As₃₆Ge₂₈S₃₆", "nominal_atomic_percent": {"As": 36.0, "Ge": 28.0, "S": 36.0}, "how_its_cells_were_made": "A learned potential (a NEP) cooled 6 melts of about 100 atoms (starting temperature 1200 K) at 0.7 K/ps, under 0.3 GPa, and another, PET-MAD, annealed them. VASP, in r²SCAN+rVV10 without spin, then relaxed each glass's atoms and volume at 0 K. The melts were cooled under a load, which was chosen to bring six trial glasses near their measured densities. So fast a quench leaves more disorder than a real glass has, and the composition may really crystallise or unmix.", "cell": "Number 5 of 6. One cell's values scatter about the glass's.", "atoms_in_the_cell": {"As": 36, "Ge": 28, "S": 36}, "structure": {"method": "A learned potential's quench, last relaxed in r²SCAN+rVV10 by our DFT code.", "cubic_cell_side_angstrom": 13.592, "positions_angstrom": {"As": [[12.32, 1.67, 8.47], [13.39, 9.36, 1.31], [0.75, 5.07, 0.41], [2.2, 11.96, 11.04], [4.86, 2.57, 5.17], [0.38, 9.88, 6.21], [3.91, 4.07, 1.68], [11.67, 7.7, 0.52], [6.7, 6.26, 3.01], [10.24, 4.37, 3.77], [3.4, 1.64, 1.48], [6.54, 9.85, 6.83], [7.64, 13.15, 4.85], [12.59, 5.88, 1.92], [10.99, 5.88, 5.54], [7.92, 12.8, 8.46], [5.32, 12.28, 4.65], [8.33, 3.53, 5.12], [4.76, 13.23, 6.91], [1.82, 12.37, 8.63], [13.25, 11.26, 8.18], [6.77, 2.42, 3.57], [0.39, 7.65, 3.04], [10.08, 8.36, 2.38], [6.34, 4.11, 1.82], [7.3, 12.08, 1.6], [3.11, 7.67, 8.3], [7.91, 10.02, 0.33], [6.92, 0.9, 6.87], [5.76, 11.56, 8.46], [6.49, 9.81, 2.32], [0.34, 6.76, 12.31], [6.93, 5.5, 5.39], [12.56, 4.09, 8.78], [8.5, 11.4, 6.51], [2.01, 9.52, 10.91]], "Ge": [[5.24, 6.94, 11.78], [0.45, 4.01, 10.76], [4.19, 8.44, 4.72], [11.72, 7.81, 4.14], [11.79, 1.17, 10.83], [11.46, 0.05, 3.07], [8.44, 5.56, 12.48], [3.38, 4.07, 8.85], [8.84, 7.01, 5.87], [11.84, 11.62, 11.98], [0.81, 7.69, 7.35], [1.54, 8.66, 13.22], [7.01, 4.53, 9.5], [13.37, 9.47, 9.91], [10.39, 4.21, 10.01], [9.08, 6.08, 2.43], [5.46, 12.73, 0.12], [6.73, 10.34, 11.77], [3.2, 4.02, 4.01], [7.58, 8.55, 8.7], [9.34, 13.53, 0.17], [0.55, 1.16, 3.87], [4.04, 0.7, 3.84], [1.13, 1.21, 8.76], [11.0, 11.7, 5.81], [0.04, 1.33, 12.68], [2.75, 6.24, 5.1], [4.08, 9.93, 1.71]], "S": [[7.2, 7.25, 13.11], [11.75, 9.49, 11.47], [10.0, 2.44, 11.32], [10.64, 11.64, 3.54], [2.81, 9.92, 3.54], [1.65, 2.02, 10.9], [12.82, 3.92, 12.67], [3.89, 5.87, 7.13], [6.28, 6.72, 9.49], [9.97, 1.25, 1.95], [3.47, 11.81, 0.64], [3.49, 8.03, 0.59], [0.4, 12.37, 12.38], [13.46, 0.03, 2.06], [3.61, 9.35, 6.88], [2.1, 13.54, 4.85], [0.64, 5.96, 5.95], [7.08, 3.98, 11.66], [12.85, 7.5, 8.96], [8.4, 9.88, 10.32], [9.42, 7.62, 7.98], [5.54, 3.18, 8.6], [10.02, 6.17, 11.02], [12.15, 1.13, 4.93], [2.39, 2.46, 7.42], [10.79, 12.76, 10.44], [1.03, 3.31, 3.61], [9.55, 4.77, 0.62], [6.06, 12.49, 11.58], [11.01, 11.88, 0.41], [1.9, 5.69, 10.97], [11.73, 9.34, 5.94], [5.21, 1.34, 0.16], [8.86, 4.04, 8.37], [4.97, 9.2, 11.17], [8.49, 8.77, 4.64]]}}, "density": {"method": "The volume that VASP's r²SCAN+rVV10 gave after the learned potential's quench.", "known_error": "It was about 4% under the measured density in 32 chalcogenide glasses and films.", "g_per_cm3": 3.89}, "thermal_conductivity": {"method": "Calculated by the harmonic theory of Allen and Feldman, in r²SCAN+rVV10 without spin, by our plane-wave PAW DFT code. That relaxed the cell's atoms again at its volume, to 0.003 eV/Å, and found its force constants by perturbation theory, at 300 eV and Γ. They were interpolated to 4×4×4 wavevectors, with the long-ranged forces of the Born charges. A mode's diffusivity sums its couplings to the others by the heat flux, and we gave that sum's delta function a Gaussian's standard deviation of 0.57 meV, which is four spacings of the lower half of the modes. The modes have Bose–Einstein statistics, and the structure is frozen at every temperature. Anharmonicity, the long free paths of sound waves, any electrons' heat and a film's interfaces are left out.", "known_error": "It usually reads low, and it failed its check on changes. For about 35 chalcogenide glasses and films at room temperature, it gave a median of about 0.75 of the measured value, and 0.6 to 1.15 for eight in ten. Most bulk selenides read about 0.7, as did Ge₂Sb₂Te₅, the best-measured film, while one laboratory's films and two Te-rich glasses mostly read high. It followed the changes among bulk Ge–Ga–Se glasses, but among like tellurides it did worse than assuming none. Other temperatures are unchecked, and many such glasses soften or crystallise below 600 K.", "at_300_k_w_per_m_k": 0.196, "along_x_y_and_z_at_300_k_w_per_m_k": [0.187, 0.206, 0.196], "by_temperature_w_per_m_k": {"100 K": 0.168, "150 K": 0.183, "200 K": 0.19, "250 K": 0.194, "300 K": 0.196, "400 K": 0.199, "500 K": 0.2, "600 K": 0.201}}, "dielectric_response": {"method": "Perturbation theory in r²SCAN+rVV10 by our DFT code, on one shifted k-point, with the ions' part from the harmonic modes at Γ. One soft mode can dominate that part in a cell.", "known_error": "These weren't checked against measurements, and defect levels in a quenched cell's gap can inflate them. In 99 chalcogenide cells the electronic constant was a median 6% above that of a method in VASP, and the static one 9%.", "electronic_dielectric_constant": 8.77, "static_dielectric_constant": 12.4, "mean_born_charges_e": {"As": 0.09, "Ge": 2.22, "S": -1.81}}, "run_times": ["r²SCAN+rVV10 relaxation, perturbation theory with a field and Allen–Feldman sums in our DFT code (100 atoms): 680 s on 16 vCPUs (AMD EPYC)."]}